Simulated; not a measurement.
{"series": "Capture at the (-2/-3) level of N_i in wurtzite AlN, alone and with a neighbouring defect", "what_changes": "the neighbour", "about": "These values are gathered from the members' own records, and the series may have further members that aren't given here. A pair of members is compared in the methods that have both. The methods disagree on it if two put it in opposite orders, each by more than any stated margin, and it's otherwise too close to tell if one is within that margin. Signs are counted likewise. A percentage is null where the mean size is within the margin. Agreement between methods doesn't show that they're right.", "quantities": [{"quantity": "the level above the valence band, in eV", "methods_and_checks": ["DFT, in supercells of 120 to 224 sites, with the screened hybrid HSE06, r²SCAN with 1/ε∞ of exact exchange (DD-r²SCAN), the middle-range hybrid HISS and plain r²SCAN. Each has its own band edges and its own curves, along the line between the two charges' minima. A small v is a vacancy. HSE06's levels passed their lab check, missing 55 measured ones, mostly in Si, Ge and GaN, by 0.13 eV on average (10% of the gap), while HISS's and r²SCAN's failed it. HSE06's differences within a host missed by 0.14 eV, nearly their own mean size, its only three in oxides were about 0.4 eV too shallow, and no gate oxide or silicon nitride was checked."], "members": [{"member": "N_i", "note": "-2 is never the stable charge.", "HSE06": 4.18, "DD-r²SCAN": 4.72, "HISS": 4.63, "r²SCAN": 3.71}, {"member": "B_Al–N_i", "note": "-2 is never the stable charge. Its own record has further notes.", "HSE06": 4.19, "DD-r²SCAN": 4.8, "HISS": 4.72, "r²SCAN": 3.75}, {"member": "Ga_Al–N_i", "note": "-2 is never the stable charge. Its own record has further notes.", "HSE06": 4.23, "DD-r²SCAN": 4.78, "HISS": 4.69, "r²SCAN": 3.76}], "agreement": {"margin": 0.03, "all methods": {"on_each_member's_sign": {"agree": 3, "disagree": 0}, "on_each_pair's_order": {"agree": 1, "disagree": 0, "too_close_to_tell": 2}}, "DD-r²SCAN against HSE06": {"on_each_member's_sign": {"agree": 3, "disagree": 0}, "on_each_pair's_order": {"agree": 1, "disagree": 0, "too_close_to_tell": 2}, "mean_difference": 0.567, "mean_absolute_difference_as_percent_of_the_mean_size": 13.5, "mean_absolute_difference_in_changes_between_members_as_percent_of_their_mean_size": 140.0}, "HISS against HSE06": {"on_each_member's_sign": {"agree": 3, "disagree": 0}, "on_each_pair's_order": {"agree": 1, "disagree": 0, "too_close_to_tell": 2}, "mean_difference": 0.48, "mean_absolute_difference_as_percent_of_the_mean_size": 11.4, "mean_absolute_difference_in_changes_between_members_as_percent_of_their_mean_size": 160.0}, "r²SCAN against HSE06": {"on_each_member's_sign": {"agree": 3, "disagree": 0}, "on_each_pair's_order": {"agree": 1, "disagree": 0, "too_close_to_tell": 2}, "mean_difference": -0.46, "mean_absolute_difference_as_percent_of_the_mean_size": 11.0, "mean_absolute_difference_in_changes_between_members_as_percent_of_their_mean_size": 60.0}}}, {"quantity": "the mean of the two charges' relaxation energies, in eV", "methods_and_checks": ["DFT, in supercells of 120 to 224 sites, with the screened hybrid HSE06, r²SCAN with 1/ε∞ of exact exchange (DD-r²SCAN), the middle-range hybrid HISS and plain r²SCAN. Each has its own band edges and its own curves, along the line between the two charges' minima. A small v is a vacancy. These missed their lab check: 20 in HSE06, mostly in GaN, were too large by 0.17 eV on average (53% of their mean), as an offset and not a factor, though changes within a host were good to 28%."], "members": [{"member": "N_i", "note": "-2 is never the stable charge.", "HSE06": 1.57, "DD-r²SCAN": 1.69, "HISS": 1.76, "r²SCAN": 1.5}, {"member": "B_Al–N_i", "note": "-2 is never the stable charge. Its own record has further notes.", "HSE06": 1.56, "DD-r²SCAN": 1.65, "HISS": 1.71, "r²SCAN": 1.46}, {"member": "Ga_Al–N_i", "note": "-2 is never the stable charge. Its own record has further notes.", "HSE06": 1.58, "DD-r²SCAN": 1.7, "HISS": 1.76, "r²SCAN": 1.51}], "agreement": {"margin": 0.03, "all methods": {"on_each_member's_sign": {"agree": 3, "disagree": 0}, "on_each_pair's_order": {"agree": 0, "disagree": 0, "too_close_to_tell": 3}}, "DD-r²SCAN against HSE06": {"on_each_member's_sign": {"agree": 3, "disagree": 0}, "on_each_pair's_order": {"agree": 0, "disagree": 0, "too_close_to_tell": 3}, "mean_difference": 0.11, "mean_absolute_difference_as_percent_of_the_mean_size": 7.0, "mean_absolute_difference_in_changes_between_members_as_percent_of_their_mean_size": null}, "HISS against HSE06": {"on_each_member's_sign": {"agree": 3, "disagree": 0}, "on_each_pair's_order": {"agree": 0, "disagree": 0, "too_close_to_tell": 3}, "mean_difference": 0.173, "mean_absolute_difference_as_percent_of_the_mean_size": 11.0, "mean_absolute_difference_in_changes_between_members_as_percent_of_their_mean_size": null}, "r²SCAN against HSE06": {"on_each_member's_sign": {"agree": 3, "disagree": 0}, "on_each_pair's_order": {"agree": 0, "disagree": 0, "too_close_to_tell": 3}, "mean_difference": -0.08, "mean_absolute_difference_as_percent_of_the_mean_size": 5.1, "mean_absolute_difference_in_changes_between_members_as_percent_of_their_mean_size": null}}}, {"quantity": "the classical barrier to capturing an electron, in eV, where the level is in the gap and the curves give one under 2.5", "methods_and_checks": ["DFT, in supercells of 120 to 224 sites, with the screened hybrid HSE06, r²SCAN with 1/ε∞ of exact exchange (DD-r²SCAN), the middle-range hybrid HISS and plain r²SCAN. Each has its own band edges and its own curves, along the line between the two charges' minima. A small v is a vacancy. These missed their lab check: half of 16 in HSE06 were 0.12 to 2.3 eV where the measured activation energy is under 0.09, so a high one doesn't show that the real capture is slow."], "members": [{"member": "N_i", "note": "-2 is never the stable charge.", "HSE06": 0.02, "DD-r²SCAN": 0.0, "HISS": 0.0, "r²SCAN": 0.03}, {"member": "B_Al–N_i", "note": "-2 is never the stable charge. Its own record has further notes.", "HSE06": 0.01, "DD-r²SCAN": 0.01, "HISS": 0.01, "r²SCAN": 0.03}, {"member": "Ga_Al–N_i", "note": "-2 is never the stable charge. Its own record has further notes.", "HSE06": 0.02, "DD-r²SCAN": 0.0, "HISS": 0.0, "r²SCAN": 0.04}], "agreement": {"margin": 0.03, "all methods": {"on_each_member's_sign": {"agree": 0, "disagree": 0, "too_close_to_tell": 3}, "on_each_pair's_order": {"agree": 0, "disagree": 0, "too_close_to_tell": 3}}, "DD-r²SCAN against HSE06": {"on_each_member's_sign": {"agree": 0, "disagree": 0, "too_close_to_tell": 3}, "on_each_pair's_order": {"agree": 0, "disagree": 0, "too_close_to_tell": 3}, "mean_difference": -0.0133, "mean_absolute_difference_as_percent_of_the_mean_size": null, "mean_absolute_difference_in_changes_between_members_as_percent_of_their_mean_size": null}, "HISS against HSE06": {"on_each_member's_sign": {"agree": 0, "disagree": 0, "too_close_to_tell": 3}, "on_each_pair's_order": {"agree": 0, "disagree": 0, "too_close_to_tell": 3}, "mean_difference": -0.0133, "mean_absolute_difference_as_percent_of_the_mean_size": null, "mean_absolute_difference_in_changes_between_members_as_percent_of_their_mean_size": null}, "r²SCAN against HSE06": {"on_each_member's_sign": {"agree": 0, "disagree": 0, "too_close_to_tell": 3}, "on_each_pair's_order": {"agree": 0, "disagree": 0, "too_close_to_tell": 3}, "mean_difference": 0.0167, "mean_absolute_difference_as_percent_of_the_mean_size": null, "mean_absolute_difference_in_changes_between_members_as_percent_of_their_mean_size": null}}}]}